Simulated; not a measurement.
{"fragment": "SiI4", "formula": "SiI4", "face": "Mo(111)", "about": "Part of a network of reactions for the thermal atomic layer deposition of Mo on itself. The slab was cut from the crystal at rev-vdW-DF2's lattice (a = 3.149 Å), and is 9.7 Å thick, with its lowest 50% of atoms held. In rev-vdW-DF2 its surface energy is 8% above that of the lowest face that was tried, (110). In rev-vdW-DF2's tests of this slab with Cl, CO and an adatom, a finer k-mesh than the energies' moved an energy of adsorption by up to 0.03 eV (1.5%), a wider cell (where the site was the same) by 0.010 eV (0.6%), and more held layers by 0.06 eV (3.7%), where the percentages are of those energies' mean size.", "method": "Plane-wave PAW DFT. rev-vdW-DF2 made the structures and vibrations, from starts that learned potentials proposed, and r²SCAN+rVV10, optB88-vdW and RPBE are single points on those structures. optB88-vdW is close kin to rev-vdW-DF2, so their agreement shows little, and RPBE has no dispersion, so it binds large fragments too weakly. A star marks what is adsorbed. Each fragment is alone in its cell on a clean face, where a film that grows is crowded and rough. Energies are electronic, with no zero-point energy unless they say so. The slab is Mo84, with its lowest 42 atoms held, in a cell of 1.20 nm² by 30 Å, with a dipole correction. Its k-mesh is 2×2 shifted for structures and 3×3 shifted for energies, which are extrapolated from a Gaussian smearing of 0.2 eV. Each energy had a search for lower electronic states. rev-vdW-DF2's also tested for a magnet, and the other methods have spin only where it found one. Free molecules and solids were relaxed in rev-vdW-DF2 too, in cells and meshes of their own, and each method has one cutoff for them and the slab. Atoms count as bonded within 1.22 times the sum of their covalent radii plus 0.1 Å, and hollows of different stacking aren't told apart. Wavenumbers are with the slab held still, so by the reduced mass the stretch of a bond to one of its atoms is too low, by up to about half where that atom is much the lighter.", "search": "The learned potential PET-MAD relaxed 112 starts, which were made by bringing the free molecule down onto the face, so a form that lies behind a barrier isn't among them. Another learned potential relaxed 144 more starts. DFT relaxed 2 of the proposed structures.", "known_errors": ["Against 9 binding energies of H, O and small molecules on Ru, Rh and Ir, derived from measurements, the mean absolute error was 0.33 eV (29% of the mean size) in rev-vdW-DF2, 0.49 (43%) in r²SCAN+rVV10, 0.33 (29%) in optB88-vdW and 0.29 (25%) in RPBE. In rev-vdW-DF2, all of them were too strong. RPBE's error is mostly that of NH₃ and two alkanes, which it binds too weakly or not at all. In rev-vdW-DF2, 7 differences between them of over 0.2 eV (0.61 on average) were 25% off, and 100% had the right sign. So rev-vdW-DF2 missed our pass mark (0.2 eV and 25%, with differences under 50% off and 85% right in sign). Trends between faces are barely tested. No measured case had a halogen, a precursor or a large ligand, or was on Mo or a compound.", "A random 75 early fragments were searched again, about three times as hard and from another seed. In rev-vdW-DF2 that found a state over 0.1 eV lower (3% of a mean formation energy) in 6 of them, by at most 0.8 eV. The larger ones among them had had about 50 to 65 starts on PET-MAD, where later ones have 112."], "first_starts_that_became_something_else_on_PET-MAD": {"4 I* + Si*": 108, "SiI* + 3 I*": 3, "SiI3* + I*": 1}, "outcome": "No minimum was found in which it stays whole. In rev-vdW-DF2 the lowest of its starts relaxed to 4 I* + Si*.", "run_times": ["a search for a fragment's poses with the learned potential PET-MAD (89 atoms): 570 s on 16 vCPUs (AMD EPYC).", "relaxations with a learned potential, and not DFT (89 atoms): 36 s on one shared H100.", "rev-vdW-DF2 relaxation of a slab, 3 runs (84 to 89 atoms): 71 to 1,195 s each on 16 vCPUs (AMD EPYC, Intel Xeon).", "rev-vdW-DF2 single point on a slab, with a search for lower electronic states, 2 runs (84 atoms): 34 to 579 s each on 16 vCPUs (AMD EPYC).", "r²SCAN+rVV10 single point on a slab, with a search for lower electronic states (84 atoms): 339 s on 16 vCPUs (AMD EPYC).", "optB88-vdW single point on a slab, with a search for lower electronic states (84 atoms): 317 s on 16 vCPUs (Intel Xeon).", "RPBE single point on a slab, with a search for lower electronic states (84 atoms): 67 s on 16 vCPUs (AMD EPYC)."]}